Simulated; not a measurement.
{"formula": "LaAg3Si2", "space_group": "C2/m", "property": "Bader charges", "method": {"name": "r²SCAN, with Bader's analysis of the density", "program": "our DFT code", "known_error": "In our tests on over 100 crystals, our DFT code's and VASP's mean charges of an element differed by 0.01 e in the median, and by about 0.3 e at most, in perchlorates, where our DFT code's match a calculation with all the electrons."}, "notes": ["Sites are numbered by element in the order of the structure's list, and are given only where an element's atoms differ by 0.05 e or more.", "A Bader charge is not an oxidation state: in a salt it's usually smaller, and in an alloy it also counts how the atoms share the space.", "Our own script averages the atoms' charges, and gives any maximum of the density on a bond between two like atoms of a non-metal or metalloid to those atoms.", "Electrons between the atoms, as in an electride, count as an atom's unless the density has a maximum there."], "structure": {"cell": {"a": 15.9, "b": 4.266, "c": 7.726, "beta": 115.36}, "sites": [["La", "4i", 0.1505, 0, 0.0704], ["Ag", "4i", 0.0421, 0, 0.3698], ["Ag", "4i", 0.3165, 0, 0.5616], ["Ag", "4i", 0.3978, 0, 0.3012], ["Si", "4i", 0.1937, 0, 0.6974], ["Si", "4i", 0.4829, 0, 0.8396]], "relaxed_in": "r²SCAN", "starting_structure": "a calculated one from the Alexandria database"}, "values": {"mean_charges_e": {"La": 1.56, "Ag": -0.25, "Si": -0.4}, "charges_of_unlike_sites_e": {"Ag1": -0.2, "Ag2": -0.24, "Ag3": -0.33, "Si1": -0.43, "Si2": -0.37}, "mean_basin_volumes_Å3": {"La": 22.4, "Ag": 19.0, "Si": 19.5}}, "ground_state": {"method": "r²SCAN", "program": "our DFT code", "energy_above_hull_meV_per_atom": 75, "magnetic_order": "none"}, "run_times": {"this_property": ["Our DFT code, r²SCAN single point with Bader charges (12 atoms, 384 k-points): 27 s on 16 vCPUs (Intel Xeon)."]}}